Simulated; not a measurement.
{"formula": "Ca5Pd4Ag", "space_group": "P4/mmm", "property": "Bader charges", "method": {"name": "r²SCAN, with Bader's analysis of the density", "program": "our DFT code", "known_error": "In our tests on over 100 crystals, our DFT code's and VASP's mean charges of an element differed by 0.01 e in the median, and by about 0.3 e at most, in perchlorates, where our DFT code's match a calculation with all the electrons."}, "notes": ["Sites are numbered by element in the order of the structure's list, and are given only where an element's atoms differ by 0.05 e or more.", "A Bader charge is not an oxidation state: in a salt it's usually smaller, and in an alloy it also counts how the atoms share the space.", "Our own script averages the atoms' charges, and gives any maximum of the density on a bond between two like atoms of a non-metal or metalloid to those atoms.", "Electrons between the atoms, as in an electride, count as an atom's unless the density has a maximum there."], "structure": {"cell": {"a": 3.526, "c": 17.86}, "sites": [["Ca", "1a", 0, 0, 0], ["Ca", "2g", 0, 0, 0.1938], ["Ca", "2g", 0, 0, 0.3875], ["Pd", "2h", 0.5, 0.5, 0.0973], ["Pd", "2h", 0.5, 0.5, 0.292], ["Ag", "1d", 0.5, 0.5, 0.5]], "relaxed_in": "r²SCAN", "starting_structure": "a calculated one from the Alexandria database"}, "values": {"mean_charges_e": {"Ca": 1.33, "Pd": -1.39, "Ag": -1.1}, "charges_of_unlike_sites_e": {"Pd1": -1.36, "Pd2": -1.43}, "mean_basin_volumes_Å3": {"Ca": 13.8, "Pd": 30.1, "Ag": 32.6}}, "ground_state": {"method": "r²SCAN", "program": "our DFT code", "energy_above_hull_meV_per_atom": 20, "magnetic_order": "none"}, "run_times": {"this_property": ["Our DFT code, r²SCAN single point with Bader charges (10 atoms, 392 k-points): 24 s on 4 vCPUs (AMD EPYC)."]}}